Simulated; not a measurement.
{"reaction": "AlCpCl2 → AlCl2 + Cp", "what": "Loss of Cp from dichloro(cyclopentadienyl)aluminium as a radical, in the gas", "ligands": {"Cp": "cyclopentadienyl"}, "about": "Each species is calculated as one uncharged molecule in vacuum, in its lowest form found, whatever its form in a real solid, liquid or vapour. Molecules are chosen to fill series, and some have never been made.", "series": ["Loss of Cp from MCpCl2 as a radical, in the gas", "Loss of X from AlCl2X as a radical, in the gas", "Loss of Cp from AlCpZ2 as a radical, in the gas"], "method": {"program": "The DFT code, in Gaussian basis sets, with all electrons and scalar relativity (X2C).", "structures": "Shapes, conformers and spins were searched with the learned potential OrbMol-v2. The lowest few of each spin were then relaxed in PBE0-D3(BJ), which also gave the harmonic vibrations. That used x2c-TZVPPall on C and H, and the energies' basis on other atoms.", "energies": "Single points on those structures, each with a search for lower electronic states, in x2c-TZVPPall (quadruple zeta from K on) with added diffuse functions, and with no counterpoise correction. Open shells are unrestricted, and so is a singlet where that lowers it. Each species has the spin that is lowest in ωB97M-V, which is the main method. ωB97M(2) is a double hybrid.", "CCSD(T)": "On restricted Hartree–Fock orbitals, in x2c-TZVPPall, plus MP2's change on going to x2c-QZVPPall with added diffuse functions. Hf to Hg instead have cc-pwCVTZ-PP and cc-pwCVQZ-PP, with core potentials. The valence is correlated, with any shells just under it, and the rest is frozen. It isn't extrapolated to a complete basis.", "thermal_terms": "An ideal gas at 1 bar, of rigid rotors with PBE0-D3(BJ)'s unscaled harmonic vibrations. The entropy of modes under about 100 cm⁻¹ is damped by Grimme's formula. Only one conformer counts, so entropies and free energies of floppy molecules are rough. All the methods share these terms, and the spin–orbit shift.", "charges_and_bond_orders": "Intrinsic charges and spin populations come from the DFT code's own form of intrinsic atomic orbitals, and bond orders are Wiberg–Mayer indices in similar orbitals.", "spin_orbit_coupling": "Only degenerate radicals' first-order lowering is counted, from their PBE0 orbitals, or for a free atom from the DFT code's built-in PBE atom."}, "check_against_measurements": "This reaction counts as unchecked, as the check had too few cases like it. On 36 measured main-group bond enthalpies (nearly all to H, halogens or alkyls, and none of them to Ga or In), ωB97M-V is off by a mean of 10 kJ/mol (3.1%), and passes the marks that were set beforehand.", "check_of_the_search": "Of 139 random reactions that were searched again, with 2.5 times the effort and other random starts, 0 of 263 species and 2 of 32 saddles came out over 4 kJ/mol lower. The largest fall in a barrier was 41 kJ/mol (13%). The reaction enthalpies moved by a mean of 0.1 kJ/mol (0.04%). That leaves out 1 whose repeat hadn't ended.", "products_less_reactants": {"enthalpy_at_298_K_kJ_per_mol": {"ωB97M-V": 347.5, "PBE0-D3(BJ)": 331.5, "r²SCAN-D4": 319.6, "ωB97M(2)": 342.3, "CCSD(T)": 334.7}, "agreement": "The 5 values agree on its sign. They span 28 kJ/mol, or 8% of ωB97M-V's.", "its_parts_kJ_per_mol": {"ωB97M-V electronic energy": 362.0, "spin–orbit shift": 0.0, "PBE0-D3(BJ) zero-point energy": -18.2, "heating to 298 K": 3.7}, "PBE0-D3(BJ)_entropy_at_298_K_J_per_mol_K": 188, "ωB97M-V_Gibbs_energy_at_1_bar_kJ_per_mol": {"298 K": 291, "500 K": 253, "700 K": 216}, "D3(BJ)_dispersion's_part_of_PBE0's_value_kJ_per_mol": 13.5}, "the_broken_bond_in_PBE0-D3(BJ)": {"ligand": "Cp", "binds": "by 5 of its 5 possible donor atoms", "distances_Å": {"Al–C": [2.206, 2.207, 2.221, 2.221, 2.225]}, "sum_of_those_bonds'_orders": 1.08, "ligand's_intrinsic_charge_e": -0.31, "ligand's_Bader_charge_e": -0.77, "electronic_energy_to_part_the_unrelaxed_fragments_kJ_per_mol": 369, "their_relaxation_afterwards_kJ_per_mol": {"the rest": -8, "the ligand": -16}}, "ceilings_on_the_rate": {"method": "A rough ceiling, as no path was searched: the equilibrium constant, times the rate at which the two products would rejoin if every collision of hard spheres 5 Å across did so, and at most kT/h. A barrier to rejoining, a change of spin or the need to line up makes the real rate lower, perhaps by powers of ten. It's the forward rate alone, in the high-pressure limit, so a small molecule at a reactor's pressure can be far slower, and a surface far faster. The rates aren't checked against measurements, and an error of 10 kJ/mol changes one 8-fold at 300 °C. The methods share their entropies, whose error can be tenfold too, and isn't in the spread.", "200 °C": {"log10_of_the_rate_per_s": {"PBE0-D3(BJ)": -17.0, "r²SCAN-D4": -15.6, "ωB97M(2)": -18.1, "CCSD(T)": -17.3}, "spread_across_methods_in_powers_of_ten": 3.1, "in_ωB97M-V": {"set_by": "the products' parting", "ΔH_kJ_per_mol": 347, "log10_of_the_prefactor_of_exp(−ΔH/RT)_per_s": 19.6}}, "300 °C": {"log10_of_the_rate_per_s": {"PBE0-D3(BJ)": -10.6, "r²SCAN-D4": -9.5, "ωB97M(2)": -11.6, "CCSD(T)": -10.9}, "spread_across_methods_in_powers_of_ten": 2.5, "in_ωB97M-V": {"set_by": "the products' parting", "ΔH_kJ_per_mol": 346, "log10_of_the_prefactor_of_exp(−ΔH/RT)_per_s": 19.5}}, "400 °C": {"log10_of_the_rate_per_s": {"PBE0-D3(BJ)": -6.2, "r²SCAN-D4": -5.3, "ωB97M(2)": -7.0, "CCSD(T)": -6.4}, "spread_across_methods_in_powers_of_ten": 2.2, "in_ωB97M-V": {"set_by": "the products' parting", "ΔH_kJ_per_mol": 345, "log10_of_the_prefactor_of_exp(−ΔH/RT)_per_s": 19.4}}}, "species": [{"species": "AlCpCl2", "name": "dichloro(cyclopentadienyl)aluminium", "formula": "C5H5AlCl2", "spin": "singlet", "starts_relaxed": {"by the learned potential": 24, "by DFT, until clearly higher": 1}, "in_PBE0-D3(BJ)": {"bonds_to_the_centre": [{"ligand": "Cp", "count": 1, "binds": "by 5 of its 5 possible donor atoms", "distances_Å": {"Al–C": [2.206, 2.207, 2.221, 2.221, 2.225]}, "sum_of_those_bonds'_orders": 1.08, "ligand's_intrinsic_charge_e": -0.31}, {"ligand": "Cl", "count": 2, "distances_Å": {"Al–Cl": 2.119}, "bond_order": 0.88, "relaxed_force_constant_N_per_m": 225, "ligand's_intrinsic_charge_e": -0.4}], "angles_degrees": {"Cl–Al–Cl": [106], "Cl–Al–Cp": [127]}, "centre's_charge_e": {"intrinsic": 1.11, "Bader": 2.42}, "dipole_moment_D": 4.01, "highest_filled_level_eV": -7.51, "orbital_gap_eV": 6.57, "zero_point_energy_kJ_per_mol": 230.5, "entropy_at_298_K_J_per_mol_K": 387, "strongest_harmonic_infrared_bands_[cm⁻¹,km/mol]": [[178, 10], [534, 107], [544, 149], [852, 262], [1040, 38]], "atoms_Å": "Al 0.000 0.000 0.000; C -2.197 0.304 -0.117; C -1.819 -0.740 -1.004; C -0.972 -0.186 -1.993; C -0.785 1.182 -1.691; C -1.559 1.487 -0.538; H -2.807 0.196 0.766; H -2.130 -1.771 -0.941; H -0.475 -0.734 -2.776; H -0.166 1.873 -2.242; H -1.601 2.440 -0.035; Cl 0.273 0.518 2.037; Cl 1.742 -1.070 -0.561"}}, {"species": "AlCl2", "name": "aluminium dichloride", "formula": "AlCl2", "spin": "doublet", "⟨S²⟩_in_ωB97M-V": 0.751, "starts_relaxed": {"by the learned potential": 8, "by DFT, until clearly higher": 3}, "in_PBE0-D3(BJ)": {"bonds_to_the_centre": [{"ligand": "Cl", "count": 2, "distances_Å": {"Al–Cl": 2.101}, "bond_order": 1.0, "relaxed_force_constant_N_per_m": 241, "ligand's_intrinsic_charge_e": -0.36}], "angles_degrees": {"Cl–Al–Cl": [119]}, "centre's_charge_e": {"intrinsic": 0.72, "Bader": 1.63}, "centre's_intrinsic_spin_population": 0.83, "dipole_moment_D": 1.49, "highest_filled_level_eV": -6.72, "orbital_gap_eV": 3.38, "zero_point_energy_kJ_per_mol": 7.0, "entropy_at_298_K_J_per_mol_K": 290, "strongest_harmonic_infrared_bands_[cm⁻¹,km/mol]": [[144, 7], [456, 46], [571, 169]], "atoms_Å": "Al 0.000 0.000 0.000; Cl 0.997 0.455 -1.792; Cl 0.917 -1.303 1.369"}}, {"species": "Cp", "name": "cyclopentadienyl radical", "formula": "C5H5", "smiles": "[CH]1C=CC=C1", "spin": "doublet", "⟨S²⟩_in_ωB97M-V": 0.767}], "run_times": ["search over shapes, conformers and spins, with the learned potential OrbMol-v2, 3 runs (3 to 13 atoms): 9 to 36 s each on 4 vCPUs (AMD EPYC).", "PBE0-D3(BJ) relaxations and vibrations, in the DFT code (13 atoms): 131 s on 8 vCPUs (AMD EPYC).", "single points in four functionals, with PBE0's charges and bond orders, in the DFT code (13 atoms): 98 s on 8 vCPUs (AMD EPYC).", "PBE0-D3(BJ) relaxations and vibrations, in the DFT code, 2 runs (3 to 10 atoms): 28 to 31 s each on 4 vCPUs (AMD EPYC).", "single points in four functionals, with PBE0's charges and bond orders, in the DFT code, 2 runs (3 to 10 atoms): 10 to 54 s each on 4 vCPUs (AMD EPYC).", "CCSD(T) in a triple-zeta basis, and MP2 in a quadruple-zeta one, in the DFT code (13 atoms): 109 s on 16 vCPUs (AMD EPYC).", "CCSD(T) in a triple-zeta basis, and MP2 in a quadruple-zeta one, in the DFT code (3 atoms): 8 s on 4 vCPUs (AMD EPYC).", "CCSD(T) in a triple-zeta basis, and MP2 in a quadruple-zeta one, in the DFT code (10 atoms): 66 s on 8 vCPUs (AMD EPYC).", "PBE0-D3(BJ) single points of the two unrelaxed fragments, in the DFT code (10 atoms): 9 s on 4 vCPUs (AMD EPYC)."]}